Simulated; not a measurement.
{"formula": "SrZrV2O8", "space_group": "P-3m1", "property": "band gap under pressure", "method": {"name": "r²SCAN, from cells of slightly less and more volume with the shape and atoms relaxed, at 0 K", "program": "dft", "known_error": "In our tests of r²SCAN on nine mostly stiff crystals without moments, the gap's dE/d ln V was on average 1.0 eV from the measured one and its dE/dP 7 meV per GPa, though a soft crystal's error per GPa can be many times that."}, "notes": ["The remaining notes are on the crystal's structure and ground state.", "In our tests on thirteen oxides of pentavalent V, the gap in r²SCAN was from 13% narrower than the measured one to 30% wider, and more often wider."], "caution": "Some of these results are doubtful; see the notes after them.", "values": {"gap_slope_with_pressure_meV_per_GPa": 10.3, "gap_slope_with_log_volume_eV": -0.78, "least_direct_gap_slope_with_log_volume_eV": -0.78, "hydrostatic_bulk_modulus_GPa": 75.1}, "structure": {"cell": {"a": 5.61, "c": 6.902}, "sites": [["Sr", "1a", 0, 0, 0], ["Zr", "1b", 0, 0, 0.5], ["V", "2d", "1/3", "2/3", 0.2285], ["O", "2d", "1/3", "2/3", 0.9921], ["O", "6i", 0.1637, 0.8363, 0.3062]], "relaxed_in": "r²SCAN", "starting_structure": "a calculated one from the Alexandria database"}, "ground_state": {"method": "r²SCAN", "program": "dft", "energy_above_hull_meV_per_atom": 18, "band_gap_eV": 3.44, "magnetic_order": "none"}, "notes_on_the_results": {"notes": ["With 2% less and more volume (steps of 0.02 in ln V), and the shape and atoms relaxed, the pressure changes by +1.58 and −1.42 GPa, which is a bulk modulus of 75.1 GPa. Each 1% of volume changes a by 0.25% and c by 0.49%.", "The r²SCAN gap changes by +15 meV when squeezed and by −16 meV when stretched, so dE/d ln V is −0.78 eV and dE/dP is 10.3 meV per GPa.", "The gap stays direct, so the least direct gap has nearly the same slope.", "A slope of under 1 eV in the volume is within the method's error, so even its sign is unsure."]}, "run_times": {"this_property": ["r²SCAN relaxation in a fixed cell, 5 runs (12 atoms, 288 k-points): from 7 s (1 step) to 12 s (5 steps) on 16 vCPUs (AMD EPYC), summing to 45 s.", "r²SCAN single point with band energies, 3 runs (12 atoms, 4×4×4 k-mesh): from 9 s (bands at 44 k-points) to 10 s (bands at 50 k-points) on 4 vCPUs, summing to 28 s.", "Together these used 14 vCPU-minutes."]}}